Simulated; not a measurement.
{"formula": "MnRh12Ir3", "space_group": "P4/mmm", "property": "Bader charges", "method": {"name": "r²SCAN, with Bader's analysis of the density", "program": "our DFT code", "known_error": "In our tests on over 100 crystals, our DFT code's and VASP's mean charges of an element differed by 0.01 e in the median, and by about 0.3 e at most, in perchlorates, where our DFT code's match a calculation with all the electrons."}, "notes": ["Sites are numbered by element in the order of the structure's list, and are given only where an element's atoms differ by 0.05 e or more.", "A Bader charge is not an oxidation state: in a salt it's usually smaller, and in an alloy it also counts how the atoms share the space.", "Our own script averages the atoms' charges, and gives any maximum of the density on a bond between two like atoms of a non-metal or metalloid to those atoms.", "Electrons between the atoms, as in an electride, count as an atom's unless the density has a maximum there.", "The values leave out spin–orbit coupling.", "The remaining notes are on the crystal's structure and ground state.", "r²SCAN can give a metal moments that are too large, or that the real one lacks, and can choose the wrong order."], "structure": {"cell": {"a": 3.807, "c": 15.255}, "sites": [["Mn", "1a", 0, 0, 0], ["Rh", "1c", 0.5, 0.5, 0], ["Rh", "1d", 0.5, 0.5, 0.5], ["Rh", "2h", 0.5, 0.5, 0.2504], ["Rh", "4i", 0, 0.5, 0.1263], ["Rh", "4i", 0, 0.5, 0.3748], ["Ir", "1b", 0, 0, 0.5], ["Ir", "2g", 0, 0, 0.25]], "relaxed_in": "r²SCAN", "starting_structure": "a calculated one from the Alexandria database"}, "values": {"mean_charges_e": {"Mn": 0.89, "Rh": -0.03, "Ir": -0.17}, "charges_of_unlike_sites_e": {"Rh1": -0.29, "Rh2": 0.06, "Rh3": 0.05, "Rh4": -0.13, "Rh5": 0.06}, "mean_basin_volumes_Å3": {"Mn": 10.0, "Rh": 13.8, "Ir": 15.3}}, "ground_state": {"method": "r²SCAN", "program": "our DFT code", "energy_above_hull_meV_per_atom": 15, "magnetic_order": "antiferromagnetic"}, "run_times": {"this_property": ["Our DFT code, r²SCAN single point with Bader charges (32 atoms, 648 k-points, spin-polarised): 5.6 min on 16 vCPUs (AMD EPYC)."]}}